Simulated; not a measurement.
{"formula": "HfTi7N8", "space_group": "Fm-3m", "property": "phonon-limited electrical resistivity", "method": {"name": "Harmonic phonons and their coupling to the electrons by linear response in PBEsol, with spin–orbit coupling, and then the Boltzmann equation, whose result our own script scales to the converged plasma energy", "program": "dft", "known_error": "In our tests on 16 heavy metals it gave 0.6 to 1.3 times the measured resistivities, and typically 0.85 times."}, "notes": ["The resistivity is the ordered model's. Scattering by disorder is left out, and can far outweigh the phonons', so the disordered alloy's may be many times higher.", "The mesh of phonons stands for a supercell 12 Å wide. The electrons' smearing of 0.4 eV, with which the phonons were calculated, can hide a weak charge-density wave.", "The wire is a square one along an edge of the cubic cell, whose walls scatter every electron diffusely. Wires in other directions may differ: in our two tests on cubic metals, they gave up to 7% more in NiAl, and about twice as much in ReO₃.", "In our tests on 19 superconductors, which were without spin–orbit coupling, λ in PBEsol missed the value inferred from experiment by a factor of 1.4 on average.", "It's in PBEsol since the DFT code's linear response in r²SCAN doesn't take spin–orbit coupling."], "caution": "Some of these results are doubtful; see the notes after them.", "values": {"resistivity_300K_microohm_cm": 18, "resistivity_rise_300K_percent_per_K": 0.44, "resistivity_77K_microohm_cm": 1.3, "resistivity_of_8nm_wire_along_best_of_three_axes_300K_microohm_cm": 23, "current_weighted_mean_free_path_300K_nm": 3.9, "drude_lifetime_300K_fs": 5.4, "electronic_thermal_conductivity_by_wiedemann_franz_300K_W_per_m_K": 41, "plasma_energy_eV": 7.1, "root_mean_square_fermi_speed_1e6_m_per_s": 0.68, "states_of_both_spins_at_fermi_level_per_eV_per_atom": 0.4, "electron_phonon_coupling_lambda": 0.71, "transport_electron_phonon_coupling": 0.92, "phonon_energy_below_which_half_of_the_transport_coupling_lies_meV": 30, "phonon_energy_below_which_half_of_the_resistivity_at_77K_lies_meV": 24}, "structure": {"cell": {"a": 8.554}, "sites": [["Hf", "4a", 0, 0, 0], ["Ti", "4b", 0.5, 0.5, 0.5], ["Ti", "24d", 0, 0.25, 0.25], ["N", "8c", 0.25, 0.25, 0.25], ["N", "24e", 0.254, 0, 0]], "relaxed_in": "r²SCAN", "starting_structure": "an ordered model of a disordered alloy, made by putting other elements into a structure from the Materials Project or the Crystallography Open Database and relaxing it with the learned potential PET-OMat"}, "ground_state": {"method": "r²SCAN", "program": "dft", "energy_above_hull_meV_per_atom": 19, "magnetic_order": "none"}, "notes_on_the_results": {"notes": ["The values aren't for the structure given, but for the one to which it relaxes again in PBEsol without spin–orbit coupling, where its volume is 2.0% smaller.", "In μΩ cm, the resistivity is 1207 times the transport coupling, λ_tr, over the square of the plasma energy in eV, times 0.84 for how fully 300 K excites the phonons, and times 0.97 for the rest: the current favours the states that scatter least, and the bands change within kT of the Fermi level. The rise with temperature and the value at 77 K are by Ziman's formula, which at 77 K lay 10 to 80% above the full Boltzmann equation in our tests.", "The mean free path isn't scaled to the converged plasma energy, and its convergence with the mesh for the Fermi surface wasn't checked. With an eighth of the points on the mesh for the Fermi surface, the resistivity comes out 1% lower, and the wire's differs by 2%. The full mesh's density of states is within 3% of the converged one. The phonons' own mesh wasn't refined."]}, "run_times": {"this_property": ["PBEsol single point, 2 runs (16 atoms): 5 s (4×4×4 k-mesh) and 8 s (8×8×8 k-mesh) on 4 vCPUs (AMD EPYC).", "PBEsol relaxation (16 atoms, 6×6×6 k-mesh, 5 steps): 8 s on 4 vCPUs (AMD EPYC).", "PBEsol+SOC DFPT electron–phonon coupling with its ground state, Boltzmann resistivity and Eliashberg equations (16 atoms, 6×6×6 k-mesh, 2×2×2 q-mesh, 14×14×14 fine k- and q-mesh): 7.0 h on 60 vCPUs (Intel Xeon).", "Together these used 422 vCPU-hours."]}}